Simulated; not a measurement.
{"formula": "InAsO3", "space_group": "R3m", "property": "effective masses", "method": {"name": "r²SCAN without spin–orbit coupling or phonons, as the bare bands' conductivity masses, averaged over each edge's carriers at 300 K", "program": "The DFT code and BoltzTraP2 26.3.1", "known_error": "In our tests against HSE06 with spin–orbit coupling, r²SCAN's mean masses were 8% off for the electrons of 12 semiconductors and 13% off for the holes of nine, which were mostly too light."}, "notes": ["A carrier's mass is the harmonic mean over directions.", "The distance to the next band is the least at one k-point, among the states within 0.1 eV of the edge.", "Coordinates of k are in the reciprocal axes of the conventional cell.", "The remaining notes are on the crystal's structure and ground state.", "The gap in r²SCAN is typically 20 to 30% too narrow, by our tests."], "caution": "Some of these results are doubtful; see the notes after them.", "structure": {"cell": {"a": 5.813, "c": 7.986}, "sites": [["In", "3a", 0, 0, 0], ["As", "3a", 0, 0, 0.3554], ["O", "9b", 0.1885, 0.8115, 0.8898]], "relaxed_in": "r²SCAN", "starting_structure": "a calculated one from the Alexandria database"}, "values": {"electron_mass_mₑ": 0.5, "electron_masses_by_direction_mₑ": {"in the ab plane": 0.45, "along c": 0.62}, "electron_density_of_states_mass_mₑ": 0.49, "effective_density_of_conduction_states_at_300_K_per_cm3": 8.7e+18, "conduction_bottom_at": "Γ", "distance_to_the_next_conduction_band_eV": 2.16, "hole_mass_mₑ": 2.7, "hole_masses_by_direction_mₑ": {"in the ab plane": 2.2, "along c": 4.6}, "hole_density_of_states_mass_mₑ": 2.7, "effective_density_of_valence_states_at_300_K_per_cm3": 1.1e+20, "valence_top_at": "zone-boundary point k = (0, 0, 1.5)", "distance_to_the_next_valence_band_eV": 0.35}, "ground_state": {"method": "r²SCAN", "program": "dft", "energy_above_hull_meV_per_atom": 39, "magnetic_order": "none"}, "notes_on_the_results": {"notes": ["HSE06 puts the valence top near k = (0.35, 0.34, 0), so the holes' masses may differ from these."]}, "run_times": {"this_property": ["r²SCAN single point with band energies, 5 runs (5 atoms, 112 k-points): from 8 s (bands at 53 k-points) to 15 s (bands at 320 k-points) on 4 vCPUs (AMD EPYC), summing to 60 s.", "BoltzTraP2, band interpolation and Boltzmann transport (5 atoms, 3 bands, 356 irreducible k-points): 15 s on 4 vCPUs (AMD EPYC).", "Together these used 5.0 vCPU-minutes."]}}